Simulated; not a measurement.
{"formula": "Ca4InGe", "space_group": "C2/c", "property": "electric field gradients and quadrupole couplings", "method": {"name": "r²SCAN", "program": "dft", "known_error": "In our tests on 74 crystals, 83 quadrupole couplings of various elements lay typically 10% from the measured ones, and within 25% four times in five, though small ones can be far off."}, "notes": ["The gradients are for atoms at rest. Vzz is the tensor's principal value of largest size. A coupling is the size of eQVzz/h, for the isotope's tabulated quadrupole moment Q (Stone, IAEA, INDC(NDS)-0833, 2021). A site's number counts its element's sites in the structure's order.", "Spin–orbit coupling is left out, which can move the gradients at and beside In. In our tests it moved some heavy elements' by next to nothing, and Bi's in Bi₂Se₃ by over half."], "caution": "Some of these results are doubtful; see the notes after them.", "structure": {"cell": {"a": 9.15, "b": 13.899, "c": 6.262, "beta": 109.23}, "sites": [["Ca", "8f", 0.1138, 0.1708, 0.0539], ["Ca", "8f", 0.208, 0.4279, 0.3656], ["In", "4e", 0, 0.6339, 0.25], ["Ge", "4e", 0, 0.0021, 0.25]], "relaxed_in": "r²SCAN", "starting_structure": "a calculated one from the Alexandria database"}, "values": {"sites": {"Ca1": {"Vzz_1e21_V_per_m2": -2.15, "asymmetry": 0.78, "isotope": "43Ca", "quadrupole_coupling_size_MHz": 2.12, "highest_NQR_line_MHz": 0.425}, "Ca2": {"Vzz_1e21_V_per_m2": 1.51, "asymmetry": 0.23, "isotope": "43Ca", "quadrupole_coupling_size_MHz": 1.49, "highest_NQR_line_MHz": 0.317}, "In": {"Vzz_1e21_V_per_m2": -9.47, "asymmetry": 0.99, "isotope": "115In", "quadrupole_coupling_size_MHz": 177, "highest_NQR_line_MHz": 27.0}, "Ge": {"Vzz_1e21_V_per_m2": 16.6, "asymmetry": 0.13, "isotope": "73Ge", "quadrupole_coupling_size_MHz": 78.7, "highest_NQR_line_MHz": 13.1}}}, "ground_state": {"method": "r²SCAN", "program": "dft", "energy_above_hull_meV_per_atom": 65, "magnetic_order": "none"}, "notes_on_the_results": {"notes": ["By Löwdin's projections, In's p orbital along the axis of Vzz holds 1.11 electrons, and the two across it 1.00 each on average. These counts move charge from anions to cations, so they compare only between sites with like neighbours, and to about 0.03 electron. In our tests an imbalance of under 0.2 electron followed the gradient poorly.", "At Ca1, Ca2 and Ge, a coarser mesh of k-points may change the gradient by up to a quarter, or by 0.04 × 10²¹ V/m² where it is small.", "Where the asymmetry is near 1, Vzz's sign and axis say little."]}, "run_times": {"this_property": ["r²SCAN single point with electric field gradients, 2 runs (12 atoms): 14 s (288 k-points) and 21 s (588 k-points) on 16 vCPUs (AMD EPYC).", "r²SCAN single point (12 atoms, 288 k-points): 18 s on 16 vCPUs (AMD EPYC).", "Together these used 14 vCPU-minutes."]}}